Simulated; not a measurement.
{"formula": "YScCu2Ge2", "space_group": "P-3m1", "property": "orbital make-up of the electronic states", "method": {"name": "r²SCAN, with Löwdin's projections of the states", "program": "our DFT code", "known_error": "In our tests on 61 crystals, our DFT code and VASP agreed within 0.05 eV on a centre and 1 point on a share nine times in ten, but another choice of orbitals often changes a share by 10 to 60% of itself, and typically moves a centre by 0.1 eV, or by 0.3 for an early metal's d and 0.7 for a metal's p."}, "notes": ["Our DFT code projects the states on free atoms' orbitals, made orthogonal by Löwdin's method, and our own script averages over energy, so counts and shares are approximate.", "A shell's centre is the mean energy of the middle 80% of its filled states, over all its element's atoms, and its marks are the means around their 10% and 90% points. Its count includes its share of the bonds, so a formally empty shell has one too.", "Energies are from the Fermi level, and states are counted down to −12 eV, or −17 for Y 4d, Sc 3d, Ge 4s and Ge 4p. A shell may have gaps between its marks, so its centre is a mean and needn't be a level. Weight in a distant band can pull a mark far out, and the centre too.", "Densities of states are of both spins, and are converged to about 5%, except beside narrow peaks and in dips. Those at the Fermi level are averaged over about 0.1 eV, so beside a steep edge they take in its tail.", "The rest of the states lies in shells that aren't named, such as most elements' outer s, or in no orbital, as between the atoms. Most metals' empty p shells aren't projected on, so their neighbours' counts and shares take in part of that weight.", "The d shells of Y and Sc are wide enough to take in part of the neighbours' states, so their weight in the filled states and at the Fermi level can be too high."], "values": {"filled_shells": {"Y 4d": {"electrons_per_atom": 2.1, "centre_eV": -2.7, "lower_mark_eV": -7.7, "upper_mark_eV": -0.6}, "Sc 3d": {"electrons_per_atom": 1.9, "centre_eV": -2.47, "lower_mark_eV": -6.6, "upper_mark_eV": -0.5}, "Cu 3d": {"electrons_per_atom": 9.7, "centre_eV": -3.61, "lower_mark_eV": -4.4, "upper_mark_eV": -2.6}, "Ge 4s": {"electrons_per_atom": 1.4, "centre_eV": -9.22, "lower_mark_eV": -10.2, "upper_mark_eV": -5.3}, "Ge 4p": {"electrons_per_atom": 3.5, "centre_eV": -2.99, "lower_mark_eV": -5.3, "upper_mark_eV": -0.9}}, "states_at_the_fermi_level_per_eV_per_atom": 0.29, "mean_states_per_eV_per_atom_in_ranges_from_the_fermi_level": {"−1.5 to 0 eV": 0.45, "−0.3 to 0 eV": 0.21, "0 to 0.3 eV": 0.42, "0 to 1.5 eV": 0.44}, "shares_at_the_fermi_level_percent": {"Sc 3d": 36, "Y 4d": 29, "Ge 4p": 16, "Cu 3d": 10, "Ge 4s": 1, "the rest": 9}, "states_at_the_fermi_level_per_eV_per_atom_of_its_element": {"Y 4d": 0.5, "Sc 3d": 0.62, "Cu 3d": 0.088, "Ge 4s": 0.007, "Ge 4p": 0.13}}, "structure": {"cell": {"a": 4.156, "c": 7.098}, "sites": [["Y", "1a", 0, 0, 0], ["Sc", "1b", 0, 0, 0.5], ["Cu", "2d", "1/3", "2/3", 0.2874], ["Ge", "2d", "1/3", "2/3", 0.7355]], "relaxed_in": "r²SCAN", "starting_structure": "a calculated one from the Alexandria database"}, "ground_state": {"method": "r²SCAN", "program": "our DFT code", "energy_above_hull_meV_per_atom": 20, "magnetic_order": "none"}, "notes_on_the_results": {"notes": ["Within 1.5 eV of the Fermi level the density of states, per eV and atom and averaged over about 0.1 eV, is highest (0.68) at −1.40 eV. Within 1.5 eV of the Fermi level it is lowest (0.18) at −0.25 eV."]}, "run_times": {"this_property": ["Our DFT code, r²SCAN single point with density of states (6 atoms, 500 k-points, 3,240-point k-mesh for the density of states): 11 s on 16 vCPUs (AMD EPYC)."]}}